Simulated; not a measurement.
{"formula": "Zn2Si2As3P", "space_group": "C2", "property": "spontaneous polarisation and its reversal", "method": {"name": "r²SCAN, with a search for a non-polar structure from which the Berry phase could be followed, at 0 K", "program": "The DFT code, with our own scripts for that search", "known_error": "The error of these figures isn't known, since our tests against measurement counted no such run."}, "notes": ["Of six far references that were found, DFT was given only the two that a learned potential, PET-OMat, chose after relaxing each itself. No value here is the potential's.", "References were sought only in the crystal's primitive cell. An antipolar order that needs a larger cell wasn't tried, and could lie far lower, even below the crystal.", "The search can miss a real ferroelectric, as in our tests it did NaNO₂, which reverses by turning its groups.", "The remaining notes are on the crystal's structure and ground state.", "The gap in r²SCAN is typically 20 to 30% too narrow, by our tests."], "caution": "Some of these results are doubtful; see the notes after them.", "values": {"spontaneous_polarisation_μC_per_cm2": null, "switching_barrier_upper_bound_meV_per_atom": null, "polar_well_depth_upper_bound_meV_per_atom": null, "ideal_switching_field_upper_bound_MV_per_cm": null}, "structure": {"cell": {"a": 12.112, "b": 5.557, "c": 5.537, "beta": 116.85}, "sites": [["Zn", "4c", 0.1212, 0, 0.8621], ["Si", "4c", 0.1232, 0.514, 0.3786], ["As", "2a", 0, 0.2726, 0], ["As", "4c", 0.2499, 0.7599, 0.2611], ["P", "2b", 0, 0.74, 0.5]], "relaxed_in": "r²SCAN", "starting_structure": "a calculated one from the Materials Project"}, "ground_state": {"method": "r²SCAN", "program": "dft", "energy_above_hull_meV_per_atom": 4, "magnetic_order": "none"}, "notes_on_the_results": {"notes": ["This run failed a check, so its figures are only in these notes, as calculated, and aren't given as values. The non-polar structure that was found is so distant that, without a firm path to it, it says little of the polar well.", "No polarisation or barrier is given. The reference is a non-polar structure halfway to the reversed crystal, but it has no gap, or one under 0.15 eV, in r²SCAN (whose gaps are usually too narrow). Each atom is taken straight to a nearby place of its kind in the reversed copy, so routes on which a group turns far, and most on which layers slide, aren't tried.", "Relaxed with its symmetry held, the reference has space group Immm, and came out 740 meV per atom above the crystal.", "With its own axes and origin, it has a = 4.635 Å, b = 4.679 Å and c = 13.48 Å, with Zn at 4i (0, 0, 0.396), Si at 4i (0, 0, 0.0942), As at 2b (0, 0.5, 0.5), As at 4j (0.5, 0, 0.3066) and P at 2d (0.5, 0, 0.5).", "The reference lies so high that it says little of how firmly the crystal is polar, and no depth is given for the polar well.", "The search found only far references, which take a large shear, or a shift of over 1.2 Å for some atom or 0.56 Å as a root mean square. A real crystal may well not switch by so long a route."]}, "run_times": {"this_property": ["The learned potential PET-OMat, screening of polarisation-switching paths (8 atoms, 6 paths): 40 s on 4 vCPUs (AMD EPYC).", "r²SCAN relaxation (8 atoms, 64 k-points, 16 steps): 36 s on 4 vCPUs (Intel Xeon).", "r²SCAN relaxation, 7 runs (8 atoms): from 8 s (256 k-points, 8 steps) to 33 s (240 k-points, 12 steps) on 16 vCPUs, summing to 2.1 min.", "r²SCAN single point (8 atoms, 630 k-points): 12 s on 16 vCPUs (AMD EPYC).", "Together these used 42 vCPU-minutes."]}}